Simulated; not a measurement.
{"series": "Capture at the (-1/-2) level of B_Si in 4H-SiC, alone and with a neighbouring defect", "what_changes": "the neighbour", "about": "These values are gathered from the members' own records, and the series may have further members that aren't given here. A pair of members is compared in the methods that have both. The methods disagree on it if two put it in opposite orders, each by more than any stated margin, and it's otherwise too close to tell if one is within that margin. Signs are counted likewise. A percentage is null where the mean size is within the margin. Agreement between methods doesn't show that they're right.", "quantities": [{"quantity": "the level above the valence band, in eV", "methods_and_checks": ["DFT, in supercells of 120 to 224 sites, with the screened hybrid HSE06, r²SCAN with 1/ε∞ of exact exchange (DD-r²SCAN), the middle-range hybrid HISS and plain r²SCAN. Each has its own band edges and its own curves, along the line between the two charges' minima. A small v is a vacancy. HSE06's levels passed their lab check, missing 55 measured ones, mostly in Si, Ge and GaN, by 0.13 eV on average (10% of the gap), while HISS's and r²SCAN's failed it. HSE06's differences within a host missed by 0.14 eV, nearly their own mean size, its only three in oxides were about 0.4 eV too shallow, and no gate oxide or silicon nitride was checked."], "members": [{"member": "B_Si–v_Si", "note": "It lies on the hexagonal site of Si and the hexagonal site of Si. Its own record has further notes.", "DD-r²SCAN": 1.93, "HISS": 2.2, "r²SCAN": 1.38}, {"member": "B_Si–Be_Si", "note": "It lies on the hexagonal site of Si and the hexagonal site of Si. Its own record has further notes.", "DD-r²SCAN": 1.23, "HISS": 1.36, "r²SCAN": 0.85}, {"member": "B_C–B_Si", "note": "It lies on the hexagonal site of Si and the quasi-cubic site of C. Its own record has further notes.", "DD-r²SCAN": 1.93, "HISS": 2.11, "r²SCAN": 1.41}, {"member": "B_Si–B_Si", "note": "It lies on the hexagonal site of Si and the hexagonal site of Si. Its own record has further notes.", "DD-r²SCAN": 1.34, "HISS": 1.52, "r²SCAN": 0.82}, {"member": "B_Si–Mg_Si", "note": "It lies on the quasi-cubic site of Si and the quasi-cubic site of Si. Its own record has further notes.", "DD-r²SCAN": 1.2, "HISS": 1.3, "r²SCAN": 0.78}, {"member": "Al_Si–B_Si", "note": "It lies on the hexagonal site of Si and the quasi-cubic site of Si. Its own record has further notes.", "HISS": 1.4, "r²SCAN": 0.71}, {"member": "B_Si–Sc_Si", "note": "It lies on the hexagonal site of Si and the quasi-cubic site of Si. Its own record has further notes.", "HISS": 1.75, "r²SCAN": 1.16}, {"member": "B_Si–V_Si", "note": "It lies on the hexagonal site of Si and the quasi-cubic site of Si. Its own record has further notes.", "DD-r²SCAN": 2.54, "HISS": 2.5, "r²SCAN": 2.24}, {"member": "B_Si–Ga_Si", "note": "It lies on the hexagonal site of Si and the hexagonal site of Si. Its own record has further notes.", "DD-r²SCAN": 1.13, "r²SCAN": 0.73}]}, {"quantity": "the mean of the two charges' relaxation energies, in eV", "methods_and_checks": ["DFT, in supercells of 120 to 224 sites, with the screened hybrid HSE06, r²SCAN with 1/ε∞ of exact exchange (DD-r²SCAN), the middle-range hybrid HISS and plain r²SCAN. Each has its own band edges and its own curves, along the line between the two charges' minima. A small v is a vacancy. These missed their lab check: 20 in HSE06, mostly in GaN, were too large by 0.17 eV on average (53% of their mean), as an offset and not a factor, though changes within a host were good to 28%."], "members": [{"member": "B_Si–v_Si", "note": "It lies on the hexagonal site of Si and the hexagonal site of Si. Its own record has further notes.", "DD-r²SCAN": 0.24, "HISS": 0.27, "r²SCAN": 0.21}, {"member": "B_Si–Be_Si", "note": "It lies on the hexagonal site of Si and the hexagonal site of Si. Its own record has further notes.", "DD-r²SCAN": 0.55, "HISS": 0.74, "r²SCAN": 0.38}, {"member": "B_C–B_Si", "note": "It lies on the hexagonal site of Si and the quasi-cubic site of C. Its own record has further notes.", "DD-r²SCAN": 0.71}, {"member": "B_Si–B_Si", "note": "It lies on the hexagonal site of Si and the hexagonal site of Si. Its own record has further notes. r²SCAN's rests on an extended curve.", "DD-r²SCAN": 1.01, "HISS": 1.23, "r²SCAN": 0.93}, {"member": "B_Si–Mg_Si", "note": "It lies on the quasi-cubic site of Si and the quasi-cubic site of Si. Its own record has further notes.", "DD-r²SCAN": 0.36, "r²SCAN": 0.24}, {"member": "Al_Si–B_Si", "note": "It lies on the hexagonal site of Si and the quasi-cubic site of Si. Its own record has further notes.", "HISS": 0.97, "r²SCAN": 0.6}, {"member": "B_Si–Sc_Si", "note": "It lies on the hexagonal site of Si and the quasi-cubic site of Si. Its own record has further notes.", "HISS": 0.48, "r²SCAN": 0.36}, {"member": "B_Si–V_Si", "note": "It lies on the hexagonal site of Si and the quasi-cubic site of Si. Its own record has further notes.", "DD-r²SCAN": 0.37, "r²SCAN": 0.32}, {"member": "B_Si–Ga_Si", "note": "It lies on the hexagonal site of Si and the hexagonal site of Si. Its own record has further notes.", "HISS": 0.54}]}, {"quantity": "the classical barrier to capturing an electron, in eV, where the level is in the gap and the curves give one under 2.5", "methods_and_checks": ["DFT, in supercells of 120 to 224 sites, with the screened hybrid HSE06, r²SCAN with 1/ε∞ of exact exchange (DD-r²SCAN), the middle-range hybrid HISS and plain r²SCAN. Each has its own band edges and its own curves, along the line between the two charges' minima. A small v is a vacancy. These missed their lab check: half of 16 in HSE06 were 0.12 to 2.3 eV where the measured activation energy is under 0.09, so a high one doesn't show that the real capture is slow."], "members": [{"member": "B_Si–v_Si", "note": "It lies on the hexagonal site of Si and the hexagonal site of Si. Its own record has further notes."}, {"member": "B_Si–Be_Si", "note": "It lies on the hexagonal site of Si and the hexagonal site of Si. Its own record has further notes. HISS's rests on an extended curve."}, {"member": "B_C–B_Si", "note": "It lies on the hexagonal site of Si and the quasi-cubic site of C. Its own record has further notes."}, {"member": "B_Si–B_Si", "note": "It lies on the hexagonal site of Si and the hexagonal site of Si. Its own record has further notes."}, {"member": "B_Si–Mg_Si", "note": "It lies on the quasi-cubic site of Si and the quasi-cubic site of Si. Its own record has further notes. HSE06's, DD-r²SCAN's, HISS's and r²SCAN's rest on an extended curve."}, {"member": "Al_Si–B_Si", "note": "It lies on the hexagonal site of Si and the quasi-cubic site of Si. Its own record has further notes."}, {"member": "B_Si–Sc_Si", "note": "It lies on the hexagonal site of Si and the quasi-cubic site of Si. Its own record has further notes."}, {"member": "B_Si–V_Si", "note": "It lies on the hexagonal site of Si and the quasi-cubic site of Si. Its own record has further notes.", "r²SCAN": 0.0}, {"member": "B_Si–Ga_Si", "note": "It lies on the hexagonal site of Si and the hexagonal site of Si. Its own record has further notes."}]}, {"quantity": "the classical barrier to capturing a hole, in eV, where the level is in the gap and the curves give one under 2.5", "methods_and_checks": ["DFT, in supercells of 120 to 224 sites, with the screened hybrid HSE06, r²SCAN with 1/ε∞ of exact exchange (DD-r²SCAN), the middle-range hybrid HISS and plain r²SCAN. Each has its own band edges and its own curves, along the line between the two charges' minima. A small v is a vacancy. These missed their lab check: half of 16 in HSE06 were 0.12 to 2.3 eV where the measured activation energy is under 0.09, so a high one doesn't show that the real capture is slow."], "members": [{"member": "B_Si–v_Si", "note": "It lies on the hexagonal site of Si and the hexagonal site of Si. Its own record has further notes. HSE06's is over 2.5."}, {"member": "B_Si–Be_Si", "note": "It lies on the hexagonal site of Si and the hexagonal site of Si. Its own record has further notes. HSE06's rests on an extended curve."}, {"member": "B_C–B_Si", "note": "It lies on the hexagonal site of Si and the quasi-cubic site of C. Its own record has further notes. HSE06's, DD-r²SCAN's, HISS's and r²SCAN's rest on an extended curve."}, {"member": "B_Si–B_Si", "note": "It lies on the hexagonal site of Si and the hexagonal site of Si. Its own record has further notes. HSE06's is not found, as the level stops moving."}, {"member": "B_Si–Mg_Si", "note": "It lies on the quasi-cubic site of Si and the quasi-cubic site of Si. Its own record has further notes. HSE06's, DD-r²SCAN's, HISS's and r²SCAN's rest on an extended curve."}, {"member": "Al_Si–B_Si", "note": "It lies on the hexagonal site of Si and the quasi-cubic site of Si. Its own record has further notes. HSE06's is not found, as the level stops moving. In HSE06 the carrier moves to other atoms on the way to the valence band, and the curves follow it."}, {"member": "B_Si–Sc_Si", "note": "It lies on the hexagonal site of Si and the quasi-cubic site of Si. Its own record has further notes. HSE06's, DD-r²SCAN's and HISS's rest on an extended curve."}, {"member": "B_Si–V_Si", "note": "It lies on the hexagonal site of Si and the quasi-cubic site of Si. Its own record has further notes. HSE06's is over 2.5."}, {"member": "B_Si–Ga_Si", "note": "It lies on the hexagonal site of Si and the hexagonal site of Si. Its own record has further notes. HSE06's, DD-r²SCAN's, HISS's and r²SCAN's rest on an extended curve."}]}]}